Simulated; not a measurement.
{"formula": "MgSnSb2", "space_group": "I-42d", "property": "point defect", "of": {"defect": "Fe on Sn's site"}, "method": {"name": "HSE06 supercell at one k-point, with the atoms held where r²SCAN+rVV10 left them after a search in PBEsol, and corrected for its size", "program": "VASP 6.6.1, with our DFT code for the band gap and the permittivities, and pydefect 0.10.1 for the correction", "known_error": "Twelve levels of V to Ni in five semiconductors, none an oxide or halide, lay 0.2 eV too near the valence band on average and up to 0.75."}, "notes": ["Charges from +2 to −4 were calculated, in a supercell of 48 atoms whose images lie 12.2 Å apart. There, at one mean-value k-point, away from Γ, VASP relaxed 34 defect structures with PBEsol, and then, with r²SCAN+rVV10, the best at each charge that the defect held. A relaxation stops, often at its first step in the second functional, once it is predicted to gain under 4 meV more in the first or 8 meV in the second, and that gain is counted. One that runs out of steps may have up to 50 meV left. The size correction (after Kumagai and Oba) uses a static permittivity of 13.3 to 14.1 by axis.", "Only the nearest neighbours are listed, so longer bonds may be left out.", "The remaining notes are on the crystal's structure and ground state.", "Without spin–orbit coupling, a narrow gap in r²SCAN+rVV10 of a compound of Sb, Te, Hg or Tl can be too wide as well as too narrow.", "With spin–orbit coupling a gap in r²SCAN+rVV10 is usually too narrow, so it needn't be nearer the real one than the gap without."], "caution": "Some of these results are doubtful; see the notes after them.", "structure": {"cell": {"a": 6.538, "c": 12.842}, "sites": [["Mg", "4a", 0, 0, 0], ["Sn", "4b", 0, 0, 0.5], ["Sb", "8d", 0.249, 0.25, 0.125]], "relaxed_in": "r²SCAN+rVV10", "starting_structure": "a calculated one, made by putting other elements into a structure from the Materials Project or the Crystallography Open Database and relaxing it with the learned potential PET-OMat"}, "values": {"host_band_gap_eV": 1.02, "stable_charges": [0, -1, -2], "transition_levels": [{"charges": "0/-1", "above_valence_band_eV": null, "below_conduction_band_eV": null}, {"charges": "-1/-2", "above_valence_band_eV": 0.76, "below_conduction_band_eV": 0.26}]}, "ground_state": {"method": "r²SCAN+rVV10", "program": "our DFT code", "energy_above_hull_meV_per_atom": 22, "magnetic_order": "none"}, "notes_on_the_results": {"notes": ["VASP then ran HSE06 on five of the defect's structures and on the perfect cell, with the atoms held. Those are the states that were stable in r²SCAN or might become so, with any other spin that lay lowest in PBEsol but that neither of the two could hold, and the hybrid hasn't tested any other charge. The valence-band top is the perfect cell's highest level, moved by r²SCAN's step from its k-point to the true top, and the gap of 1.0 eV is HSE06's by our DFT code. These values leave out spin–orbit coupling, which narrows the ground state's gap by 0.18 eV.", "A carrier is widely spread in the hybrid. In so small a cell its exchange with itself and the size correction then make its level too deep, so that isn't settled. In our tests such acceptors came out 0.15 to 0.35 eV deeper than measured.", "As the Fermi level rises through the gap, the defect's charge goes from 0 to −1, then −2. (0/−1) isn't settled, and came out 0.17 eV above the valence-band top and 0.86 eV below the conduction-band bottom. (−1/−2) lies 0.76 eV above the valence-band top and 0.26 eV below the conduction-band bottom. No positive state was found to be stable in the gap (though the crossing (+1/0) lies only 0.12 eV inside the valence band).", "Counting from the valence-band top, the study from r²SCAN+rVV10's energies, in the same gap, has (0/−1) at 0.14 eV; (−1/−2) at 0.93 eV.", "At a charge of −2, with four unpaired electrons and 96% of the atoms' spin on one Fe, it has 4 Sb at 2.58 Å, where Sn had 4 Sb at 2.82 Å. At a charge of −1, with five unpaired electrons and 88% of the atoms' spin on one Fe, it has 4 Sb at 2.60 Å, where Sn had 4 Sb at 2.82 Å. At a charge of 0, with four unpaired electrons and 91% of the atoms' spin on one Fe, it has 4 Sb at 2.58 Å, where Sn had 4 Sb at 2.82 Å.", "In HSE06 some of the charge is in a band at a charge of −4, so that state is left out.", "At a charge of −2, HSE06 leaves a force of 0.7 eV/Å, net of any in the perfect cell, on an atom, so that state might gain up to some tenths of an eV by relaxing. At a charge of 0 a carrier has a wide orbital, which in so small a cell gains up to 0.08 eV too much by exchange with itself, so it may be bound that much less.", "Where Fe has a partly filled d or f shell, its levels are less sure, since its structures and spins come from semilocal functionals, and a hybrid too can misplace such a shell. That near the conduction-band bottom, and at so high a charge, (−1/−2) may not lie in the gap at all, given the error of the correction for the cell's size."]}, "run_times": {"this_property": ["Our DFT code, r²SCAN single point, 2 runs (8 atoms): 6 s (32 k-points) and 10 s (147 k-points) on 4 vCPUs.", "Our DFT code, r²SCAN single point with band energies, 3 runs (8 atoms, 75 k-points): from 5 s (bands at 4 k-points) to 23 s (bands at 61 k-points) on 4 vCPUs, summing to 37 s.", "Our DFT code, HSE06 single point with band energies (8 atoms, 75 k-points, bands at 2 k-points): 45 s on 16 vCPUs (AMD EPYC).", "Our DFT code, r²SCAN DFPT Γ-point phonons, permittivity and Born charges with their ground state (8 atoms, 75 k-points, further k-points of its own for the field's response): 1.9 min on 4 vCPUs (AMD EPYC 9R45).", "pydefect, finite-size charge corrections, 41 runs: 2 to 3 s each on 4 vCPUs, summing to 91 s.", "Its runs, timed or not, include those on the perfect crystal, and the semilocal search for the defect's structures."]}}